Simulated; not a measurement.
{"formula": "In2S3", "space_group": "P-3m1", "property": "one free layer's structure and bands, and the energy to peel it off the crystal", "method": {"name": "r²SCAN+rVV10, with HSE06 for the gap that is marked so", "program": "dft", "known_error": "In our tests its exfoliation energies lay within the wide scatter of measurements for three crystals and 35% under the one measurement for a fourth, the gaps of 11 monolayers were on average a fifth narrower than tunnelling spectra give on a substrate (which itself narrows them), and the ionisation energies of three dichalcogenides were within 0.15 eV of the usual values on a substrate, so that with the narrow gaps their affinities came out 0.4 to 0.6 eV too large, while wide-gap BN's ionisation energy was 1.5 eV too small. Those tests were all without HSE06."}, "notes": ["The layer's values leave out spin–orbit coupling.", "The shortest contact between the crystal's layers is S–S.", "The layer was relaxed with about 14 Å of vacuum between its images, keeping its symmetry, and wasn't tested for distortions or unstable vibrations. Its cell is converged to about 0.3% by its stress, with any steps made between relaxations in fixed cells.", "The space group and the ground state are the bulk crystal's, as are the sizes of the errors in the later notes, though their warnings about the method hold for the layer too."], "caution": "Some of these results are doubtful; see the notes after them.", "values": {"exfoliation_energy_meV_per_Å2": 16.4, "exfoliation_energy_meV_per_atom": 41, "exfoliation_energy_from_a_better_stacking_meV_per_Å2": 17.2, "layer_band_gap_eV": 1.45, "layer_gap_is_direct": false, "layer_least_direct_gap_eV": 1.62, "layer_valence_top_at": "a point 0.3 of the way from Γ to M", "layer_conduction_bottom_at": "M", "layer_band_gap_hse06_eV": 1.91, "layer_ionisation_energy_eV": 7.24, "layer_electron_affinity_eV": 5.79, "layer_magnetic_order": "none", "layer_thickness_between_outermost_nuclei_Å": 6.01, "layer_strain_when_freed_percent": -0.2, "layer_spacing_in_the_crystal_Å": 9.06, "shortest_contact_between_layers_Å": 3.77}, "structure": {"free_layer": {"layer_group_in_its_standard_setting": "p-3m1", "cell": {"a": 3.794, "b": 3.794, "gamma": 120.0}, "columns": ["element", "x", "y", "height_Å"], "atoms": [["In", 0.3333, 0.6667, -1.781], ["In", 0.6667, 0.3333, 1.781], ["S", 0.6667, 0.3333, -3.007], ["S", 0.0, 0.0, 0.0], ["S", 0.3333, 0.6667, 3.007]], "relaxed_in": "r²SCAN+rVV10"}, "bulk_crystal": {"cell": {"a": 3.801, "c": 9.056}, "sites": [["In", "2d", "1/3", "2/3", 0.1964], ["S", "1a", 0, 0, 0], ["S", "2d", "1/3", "2/3", 0.669]], "relaxed_in": "r²SCAN+rVV10", "starting_structure": "a calculated one from the Alexandria database"}}, "ground_state": {"method": "r²SCAN+rVV10", "program": "dft", "energy_above_hull_meV_per_atom": 34, "magnetic_order": "none"}, "notes_on_the_results": {"notes": ["By an estimate from runs of rigid layers, the crystal would gain 0.9 meV/Å² by sliding its layers to another stacking.", "Where the edges lie is less sure than the gap, since other valleys may come close.", "In HSE06, by the DFT code, at the same positions and without spin–orbit coupling, the layer's gap is 1.91 eV, indirect by 0.19 eV. The crystal's gap in HSE06 is 1.42 eV.", "The remaining notes are on the crystal's structure and ground state.", "The crystal lies 34 meV per atom above another structure of this formula, a measured one (COD 4000813) in space group I4_1/amd.", "At its size, the gap in r²SCAN+rVV10 is typically 20 to 40% too narrow, by our tests, and can be under half the real one."]}, "run_times": {"this_property": ["r²SCAN+rVV10 single point, 7 runs (5 atoms): from 6 s (64 k-points, cell with vacuum) to 11 s (256 k-points) on 4 vCPUs (AMD EPYC), summing to 54 s.", "r²SCAN+rVV10 relaxation in a fixed cell, 3 runs (5 atoms, 64 k-points, cell with vacuum, 4 steps): 6 to 10 s each on 4 vCPUs (AMD EPYC), summing to 26 s.", "r²SCAN+rVV10 single point with band energies, 3 runs (5 atoms, 36 k-points, cell with vacuum): from 9 s (bands at 43 k-points) to 12 s (bands at 60 k-points) on 4 vCPUs (AMD EPYC), summing to 31 s.", "HSE06 single point with band energies, 2 runs (5 atoms, bands at 3 k-points): 14 s (144 k-points) and 18 s (98 k-points, cell with vacuum) on 16 vCPUs (AMD EPYC).", "Together these used 16 vCPU-minutes."]}}